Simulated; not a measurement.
{"title": "Diffusion of Be through Ni₃Si, by Ni vacancies", "series": ["Be in silicides, on a metal's site", "Guests in Ni₃Si, on the Ni site"], "method": "Plane-wave PAW DFT in our DFT code, in a neutral periodic cell of the ideal crystal, of fixed size, at 0 K, with no zero-point energy or spin–orbit coupling. The learned potential PET-MAD-S 1.6 proposed starting structures, and gives none of the values. r²SCAN relaxed them with quicker settings: a 2×2×2 k-mesh, a smearing of 0.2 eV, coarser grids, larger cores for a host's late metals, and plane waves that fade out around 390 eV. r²SCAN's energies are single points at those structures, on a 7×7×7 mesh (interpolated from a coarser one) with that cutoff at 510 eV and a search for lower electronic and magnetic states, and are extrapolated from a smearing of 0.1 eV to none. PBEsol, RPBE and optB86b-vdW gave single points on the coarse mesh, with spin only where r²SCAN has moments and with those structures stretched to each one's own lattice, and take r²SCAN's correction for the mesh.", "search": "The potential found 14 forms and tried 53 paths between them. r²SCAN then made 15 relaxations, screened the saddles that could matter by single points, and made 5 climbing-image elastic bands, from bent starts. No saddle's vibrations were calculated. The search allows one vacancy, within 4.5 Å of the guest, and at most one host atom on a wrong site, so it leaves out clusters of vacancies. This is diffusion through the perfect lattice, while in a real film grain boundaries are often much faster.", "definitions": "The migration barrier is the highest saddle of the lowest path found on which the guest can travel without end, over the defect's lowest form. The pair has to travel as a whole, so the vacancy must also get round the guest, or leave it and come back. A binding energy is positive where the two attract. The activation energies are the highest saddle over the lone guest on its site, with and without the cost of making the vacancy, and hold at low temperature while few guests are paired. But where a vacancy costs less than the binding energy, most guests on these sites are paired in equilibrium, so the one with equilibrium vacancies counts from the pair, and equals the migration barrier. Clusters aren't allowed for. A guest that prefers another sort of site has to pay that difference too. A removed host atom goes to a reservoir at either of two limits. Each is where the host meets that pure element (face-centred cubic Ni; diamond-cubic Si) or, if that comes first, where the other element's vacancies cost nothing. Each method has its own limits, which are named as in r²SCAN. These are outer bounds, which ignore antisites, the host's other compounds and any that the guest would form. A relaxation volume is by how much the defect would swell a free crystal, and directions are on the conventional cell's three axes.", "known_errors": "Against measurements, the main method's activation energies with equilibrium vacancies, taken at a pure element's chemical potential or midway between the two and not at these records' narrower limits, were 51% off on average (2.25 eV, and at worst 101% too high, for Mo in MoSi₂) for 10 cases in TiC, ZrC, NbC, NiAl, MoSi₂, TiSi₂, CoSi₂ and TiN, and 9 were too high. That misses our mark for the values. The other functionals erred alike. The cell's size and the search's limits explain a part. The rest, which wasn't tested, is probably that real samples are off stoichiometry, and diffuse by clusters of defects or along boundaries. So diffusion in a real film may be many decades faster. The barrier wasn't checked apart from the other terms. In tests, a final mesh 1.6 times as dense moved 9 barriers by 0.01 eV on average (0.4% of their size, and 0.03 eV at most), and 21 vacancies' formation energies by 0.03 eV on average (1.4% of their size, and 0.13 eV at most). Cells of twice the size moved 14 barriers by 0.09 eV on average (3.0% of their size, and 0.39 eV at most), and 12 vacancies' formation energies by 0.07 eV on average (2.3% of their size, and 0.29 eV at most). VASP in our DFT code's place moved 7 barriers by 0.01 eV on average (0.3% of their size, and 0.02 eV at most), and 4 vacancies' formation energies by 0.01 eV on average (0.3% of their size, and 0.02 eV at most). The search can miss a lower path or form. Of 53 routes that a test searched again, twice as hard and with other potentials, 4 ended with a saddle or a resting form over 0.1 eV lower, and 2 with one that much higher, by up to 23% of the barrier. Binding energies are less sure in proportion. The denser mesh moved 7 of them by 0.03 eV on average (9% of their size, and 0.06 eV at most), and the larger cells moved 10 by 0.04 eV (10%, and 0.14 eV at most).", "doubts": ["Some of these results are doubtful; see the notes after them."], "host": {"name": "Ni₃Si", "structure": "Cu₃Au type", "space_group": "Pm-3m (221)", "r²SCAN lattice constants, Å": [3.464, 3.464, 3.464], "r²SCAN bulk modulus, GPa": 240, "supercell": "108 sites, at least 10.39 Å from their images", "formation energy, eV per atom": {"r²SCAN": -0.43, "PBEsol": -0.53, "RPBE": -0.43, "optB86b-vdW": -0.45}, "r²SCAN mean Bader charges, e": {"Ni": -0.16, "Si": 0.47}, "r²SCAN chemical potentials, in eV from the pure elements'": {"Ni-rich": {"Ni": 0.0, "Si": -1.74}, "Si-rich": {"Ni": -0.58, "Si": 0.0}}}, "values": {"migration barrier, eV": {"r²SCAN": 1.11, "PBEsol": 1.06, "RPBE": 0.89, "optB86b-vdW": 0.96}, "vacancy's formation energy, eV": {"against pure Ni": {"r²SCAN": 1.57, "PBEsol": 1.7, "RPBE": 1.43, "optB86b-vdW": 1.56}, "Ni-rich": {"r²SCAN": 1.57, "PBEsol": 1.7, "RPBE": 1.43, "optB86b-vdW": 1.56}, "Si-rich": {"r²SCAN": 0.99, "PBEsol": 1.0, "RPBE": 0.86, "optB86b-vdW": 0.96}}, "activation energy with equilibrium vacancies, eV": {"Ni-rich": {"r²SCAN": 2.65, "PBEsol": 2.74, "RPBE": 2.29, "optB86b-vdW": 2.48}, "Si-rich": {"r²SCAN": 2.07, "PBEsol": 2.03, "RPBE": 1.72, "optB86b-vdW": 1.88}}, "binding energy of the lowest pair, eV": {"r²SCAN": 0.03, "PBEsol": 0.03, "RPBE": 0.03, "optB86b-vdW": 0.03}, "activation energy at a fixed concentration of vacancies, eV": {"r²SCAN": 1.08, "PBEsol": 1.04, "RPBE": 0.86, "optB86b-vdW": 0.92}, "r²SCAN binding energy of a pair 4.24 Å apart, partly with the quicker settings, eV": -0.02, "the path's highest hop that moves the guest": {"in which": "the guest moves 2.52 Å", "its top over the lowest pair, eV": {"r²SCAN": 0.91, "PBEsol": 0.89, "RPBE": 0.82, "optB86b-vdW": 0.82}}, "directions": "That barrier is for travel in all three dimensions.", "agreement": "r²SCAN, PBEsol, RPBE and optB86b-vdW put the migration barrier from 0.89 to 1.11 eV, a spread of 20% of r²SCAN's value."}, "rates": {"about": "Each is log₁₀ of a rate in s⁻¹, as ν exp(−E/kT) with that functional's energy. ν is 4.2 THz, the frequency in a sine-shaped well of the limiting hop's r²SCAN height, length and mass. That leaves out the entropy and the number of equivalent hops, which can add two or more decades, and an error of 0.1 eV is 0.75 decades at 400 °C.", "one pair's passages over the highest saddle": {"100 °C": {"r²SCAN": -2.4, "PBEsol": -1.7, "RPBE": 0.6, "optB86b-vdW": -0.3}, "400 °C": {"r²SCAN": 4.3, "PBEsol": 4.7, "RPBE": 6.0, "optB86b-vdW": 5.5}, "800 °C": {"r²SCAN": 7.4, "PBEsol": 7.6, "RPBE": 8.4, "optB86b-vdW": 8.1}}}, "the lowest form, in r²SCAN": {"form": "The guest is on a site of Ni, 0.0 Å from its centre. Empty site: Ni (3.5 Å from the guest).", "guest's nearest atoms' distances, Å": {"Ni": [2.32, 2.32, 2.37, 2.37, 2.37, 2.37, 2.37, 2.37], "Si": [2.52, 2.52, 2.53, 2.53]}, "guest's Bader charge, e": 1.55, "guest's Bader volume, Å³": 2.2, "guest's moment, μB": 0.0, "relaxation volume, Å³": -5.5, "atoms around the guest (x y z from it, Å)": "Ni 1.74 0.00 -1.52; Ni 1.74 0.00 1.52; Ni -1.71 0.00 -1.64; Ni -1.71 0.00 1.64; Ni 0.01 1.71 -1.64; Ni 0.01 -1.71 -1.64; Ni 0.01 -1.71 1.64; Ni 0.01 1.71 1.64; Si -1.78 -1.78 0.00; Si -1.78 1.78 0.00; Si 1.78 -1.80 0.00; Si 1.78 1.80 0.00; Ni 0.02 0.00 -3.40; Ni 0.02 0.00 3.41"}, "the highest saddle, in r²SCAN": {"on a hop in which": "an atom of Ni moves 2.27 Å", "that atom's nearest atoms' distances, Å": {"Si": [2.2, 2.2], "Ni": [2.36, 2.36, 2.46, 2.79, 2.84], "Be": [2.52]}, "guest's nearest atoms' distances, Å": {"Ni": [2.3, 2.33, 2.33, 2.38, 2.38, 2.4, 2.43, 2.52], "Si": [2.54, 2.54, 2.55, 2.55]}, "guest's Bader charge, e": 1.53, "guest's Bader volume, Å³": 2.3, "guest's moment, μB": 0.0, "relaxation volume, Å³": -3.3, "atoms around the guest (x y z from it, Å)": "Ni 1.61 0.00 1.64; Ni 0.05 -1.63 -1.66; Ni 0.05 1.63 -1.66; Ni -0.10 1.72 1.63; Ni -0.10 -1.72 1.63; Ni -1.79 0.00 1.60; Ni -1.76 0.00 -1.68; Ni 2.43 0.00 -0.69; Si 1.65 1.94 0.02; Si 1.65 -1.94 0.02; Si -1.84 1.76 -0.04; Si -1.84 -1.76 -0.04; Ni -0.10 0.00 3.39; Ni -0.04 0.00 -3.47"}, "path": {"about": "Energies here are r²SCAN's with the quicker settings, over form A, which is the lowest with the final ones. These hops can be repeated without end, and each round advances the guest by 2.0 Å along [1 1 1] on average.", "forms": {"A": {"energy, eV": 0.0, "form": "The guest is on a site of Ni, 0.0 Å from its centre. Empty site: Ni (3.5 Å from the guest)."}, "B": {"energy, eV": 0.04, "form": "The guest is on a site of Ni, 0.04 Å from its centre. Empty site: Ni (2.5 Å from the guest)."}}, "hops": [{"from": "A", "to": "B", "in which": "an atom of Ni moves 2.27 Å", "top, eV": 1.13}, {"from": "B", "to": "B", "in which": "the guest moves 2.52 Å", "top, eV": 0.91}, {"from": "B", "to": "B", "in which": "an atom of Ni moves 2.21 Å", "top, eV": 0.95}, {"from": "B", "to": "A", "in which": "an atom of Ni moves 2.27 Å", "top, eV": 1.13}]}, "notes_on_the_results": {"doubts": ["A host atom's hop limits the path, and atoms can take wrong sites well under its top. Cycles with two host atoms on wrong sites weren't tried, so the barrier is an upper bound."]}, "run_times": ["r²SCAN relaxation of the perfect supercell, in our DFT code (108 atoms): 38 s on 16 vCPUs (AMD EPYC).", "r²SCAN single points at the full cutoff, on the fine mesh with a search for lower electronic states, and on the coarse mesh, in our DFT code, 10 runs (107 to 108 atoms): 47 to 80 s each on one H100.", "single points in PBEsol, RPBE, optB86b-vdW, in our DFT code, 4 runs (107 to 108 atoms): 23 to 77 s each on one H100.", "relaxations of a reference crystal or molecule in each functional, in our DFT code, 8 runs (1 to 8 atoms): 6 to 20 s each on 8 vCPUs (AMD EPYC).", "a search for forms and paths with the learned potential PET-MAD-S 1.6, which only proposes structures (107 atoms): 492 s on 8 vCPUs (Intel Xeon).", "a stretch of the search for the lowest path, which is many r²SCAN relaxations and elastic bands, in our DFT code (107 atoms): 107 s on one H100.", "a search for single sites' forms with the learned potential PET-MAD-S 1.6, which only proposes structures, 2 runs (107 to 108 atoms): 96 to 270 s each on 4 vCPUs (AMD EPYC, Intel Xeon).", "r²SCAN relaxations of one site, in our DFT code, 2 runs (107 to 108 atoms): 50 to 102 s each on 8 vCPUs (AMD EPYC, AMD EPYC 9755)."]}